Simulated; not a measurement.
{"formula": "SrBeGe2O6", "space_group": "C2/c", "property": "refractive index and optical absorption", "method": {"name": "r²SCAN by independent particles, moved to HSE06's gap, without excitons, local fields, phonons or spin–orbit coupling", "program": "dft", "known_error": "In our tests on 54 crystals with direct gaps over 1.2 eV, it missed the refractive index measured below the gap by 3% on average, while Abbe numbers were about a quarter too high, and absorption near the edge was often only half the measured."}, "notes": ["The remaining notes are on the crystal's structure and ground state.", "The gap in r²SCAN is typically 20 to 30% too narrow, by our tests."], "structure": {"cell": {"a": 10.526, "b": 9.489, "c": 5.946, "beta": 117.74}, "sites": [["Sr", "4e", 0, 0.1505, 0.25], ["Be", "4e", 0, 0.8064, 0.25], ["Ge", "8f", 0.2032, 0.421, 0.1389], ["O", "8f", 0.0991, 0.2748, 0.0097], ["O", "8f", 0.1105, 0.0885, 0.7027], ["O", "8f", 0.1633, 0.4473, 0.4021]], "relaxed_in": "r²SCAN", "starting_structure": "a calculated one from the Alexandria database"}, "values": {"refractive_index_at_long_wavelengths": 1.7, "electronic_permittivity": 2.88, "refractive_index_at_589_nm": 1.72, "refractive_index_at_589_nm_by_polarisation": {"nearly perpendicular to the bc plane": 1.7, "along b": 1.71, "at 4° from c": 1.74}, "birefringence_at_long_wavelengths": 0.038, "birefringence_at_589_nm": 0.041, "abbe_number": 51, "onset_of_direct_absorption_at_1_per_μm_eV": 5.29, "onset_above_band_gap_eV": 0.23, "onset_of_direct_absorption_at_10_per_μm_eV": 6.05, "direct_absorption_at_589_nm_per_μm": 0, "efficiency_of_an_ideal_solar_cell_0.5_μm_thick_by_direct_absorption_percent": 0.0}, "ground_state": {"method": "r²SCAN", "program": "dft", "energy_above_hull_meV_per_atom": 59, "magnetic_order": "none"}, "notes_on_the_results": {"notes": ["Every transition is moved up by 1.21 eV, which makes the least direct gap 5.18 eV, as in HSE06. The band gap in HSE06 is 5.06 eV, and without phonons nothing is absorbed between the two.", "The transition across r²SCAN's least direct gap, at Γ, is forbidden or nearly so: its Kane energy 2|p|²/m is under 0.01 eV. The first transition at that point whose mean Kane energy is 1 eV or more lies 0.07 eV higher.", "Some polarisation reaches 1 per μm at 5.25 eV, and at 5.59 eV all of them do, a spread of 0.34 eV. The first polarisation lies at 17° from c and the last at 43° from a, 89° apart.", "The onsets share the error of HSE06's gap. In our tests on crystals other than halides to which it gave 4 to 6 eV, HSE06 missed 14 measured band gaps by 0.4 eV on average, nearly always too narrow, and 28 edges of absorption by as much, either way."]}, "run_times": {"this_property": ["HSE06 single point with band energies (20 atoms, 24 k-points, bands at 3 k-points): 20 s on 16 vCPUs (Intel Xeon).", "r²SCAN single point with independent-particle optics (20 atoms, 75 k-points, 144 bands, k·p interpolation between the k-points): 1.8 min on 4 vCPUs (Intel Xeon).", "r²SCAN single point with independent-particle optics (20 atoms, 75 k-points, 1 k-point for the optics, 44 empty bands): 34 s on 4 vCPUs (Intel Xeon).", "Together these used 15 vCPU-minutes."]}}